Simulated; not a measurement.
{"formula": "Y2Rh2Ga", "space_group": "Immm", "property": "relaxed structure and formation energy", "method": {"name": "r²SCAN", "program": "dft", "known_error": "On alloys and other crystals with few anions or none in our tests, it missed measured formation enthalpies by 0.05 eV per atom and volumes by 1.5% on average. Its competing phases and elements may have used one too. Put on one zero, their energies agreed within 0.13 meV per atom in nine of ten, but about one magnetic run in fifty ended in another state."}, "notes": ["A learned potential took the relaxation's first steps, and DFT finished it. No distortion of lower symmetry was looked for, except any that an order of spins or orbitals brings, so the crystal may be unstable against one.", "The hull is built from a list of measured and predicted phases of these elements, in the same method. Most of those were relaxed by a learned potential and then loosely by DFT, which in a few left the potential's cell as it was.", "In our tests the cohesive energies of 22 transition metals missed by 0.4 eV per atom on average, and a compound carries its elements' errors in proportion.", "The states at the Fermi level are averaged over about 0.1 eV.", "The formation energy is relative to hcp Y (ferromagnetic in r²SCAN, unlike the real metal; the moments lower that metal by about 40 meV per Y atom), fcc Rh and α-Ga.", "Our list of phases has no other structure of this formula, so none was compared."], "structure": {"cell": {"a": 4.128, "b": 5.803, "c": 8.324}, "sites": [["Y", "4i", 0, 0, 0.2992], ["Rh", "4g", 0, 0.2577, 0], ["Ga", "2b", 0, 0.5, 0.5]], "relaxed_in": "r²SCAN", "before_relaxation": {"source": "a calculated one, made by putting other elements into a structure from the Materials Project or the Crystallography Open Database and relaxing it with the learned potential PET-OMat", "space_group": "Immm", "cell": {"a": 4.19, "b": 5.792, "c": 8.36}, "sites": [["Y", "4i", 0, 0, 0.298], ["Rh", "4g", 0, 0.2598, 0], ["Ga", "2b", 0, 0.5, 0.5]]}}, "values": {"formation_energy_eV_per_atom": -0.923, "energy_above_hull_meV_per_atom": 0, "cohesive_energy_eV_per_atom": 5.32, "band_gap_eV": 0.0, "states_at_fermi_level_per_eV_per_atom": 0.5, "unenhanced_sommerfeld_coefficient_mJ_per_K2_per_mol_of_atoms": 1.17, "density_g_per_cm3": 7.55, "volume_Å3_per_atom": 19.94, "magnetic_order": "none", "dimensions_of_bonding": 3, "is_polar": false, "nearest_neighbours_Å": {"Rh–Ga": 2.55, "Y–Rh": 2.91}, "neighbours": {"Y": "6 Rh (2 at 2.91 and 4 at 3.01 Å), 4 Ga (2 at 3.23 and 2 at 3.35 Å) and 5 Y (1 at 3.34 and 4 at 3.65 Å)", "Rh": "2 Ga at 2.55 Å (108° apart), 2 Rh at 2.81 and 2.99 Å and 6 Y (2 at 2.91 and 4 at 3.01 Å)", "Ga": "4 Rh at 2.55 Å and 8 Y (4 at 3.23 and 4 at 3.35 Å) [distorted icosahedron]"}, "lowest_mixture_of_other_formulas": [{"formula": "YRhGa", "space_group": "Pnma", "share_of_atoms": 0.6, "formation_energy_eV_per_atom": -0.943, "structure_is_from": "the Materials Project"}, {"formula": "YRh", "space_group": "Pm-3m", "share_of_atoms": 0.4, "formation_energy_eV_per_atom": -0.874, "structure_is_from": "the Materials Project"}], "energy_above_that_mixture_meV_per_atom": -8}, "notes_on_the_results": {"notes": ["The relaxed crystal is itself among the listed phases, one built by analogy with a form of Y₂Co₂Ga.", "No lower state came from starting with parallel or opposed spins."]}, "run_times": {"relaxation_and_ground_state": ["The learned potential PET-MAD, first guess at the structure, which DFT may not use (5 atoms): 14 s on 4 vCPUs (Intel Xeon).", "r²SCAN single point, 9 runs: from 8 s (5 atoms, 360 k-points, light settings) to 24 s (10 atoms, 180 k-points, spin-polarised, light settings) on 4 vCPUs (AMD EPYC), summing to 2.1 min.", "r²SCAN single point, 2 runs (10 atoms, 180 k-points, spin-polarised, light settings): 11 to 13 s each on 16 vCPUs (AMD EPYC).", "r²SCAN relaxation (5 atoms, 576 k-points, 5 steps): 9 s on 16 vCPUs (AMD EPYC).", "r²SCAN single point with band energies (5 atoms, 576 k-points, bands at 331 k-points): 20 s on 4 vCPUs (AMD EPYC).", "Together these used 20 vCPU-minutes."]}}